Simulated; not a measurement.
{"property": "capture of carriers at a defect's level", "host": "wurtzite AlN", "formula": "AlN", "space_group": "P6_3mc", "defect": "B on a site of Al next to Ge on a site of Al", "symbol": "B_Al–Ge_Al", "level": "(+1/0)", "series": ["Capture at the levels of B_Al–Ge_Al in wurtzite AlN", "Capture at the (+1/0) level of B_Al in wurtzite AlN, alone and with a neighbouring defect", "Capture at the (+1/0) level of Ge_Al in wurtzite AlN, alone and with a neighbouring defect"], "method": "Every value is calculated by DFT, and not measured, in our plane-wave PAW DFT code. Each is under its method's name: the screened hybrid HSE06; DD-r²SCAN, which is r²SCAN with a share of 1/ε∞ = 0.236 of unscreened exact exchange; the middle-range hybrid HISS; or plain r²SCAN, whose gap is too narrow. The cell has 160 sites, on r²SCAN's lattice, with one mean-value k-point and smooth cutoffs centred on 480 eV (HSE06 and HISS) and 510 eV (DD-r²SCAN and r²SCAN). Each charge's start came from a search of many sites, shapes and spins in r²SCAN and HSE06, on an earlier build. HSE06 relaxed those starts. To find two states that a downhill path joins, one charge's structure is then given the other charge and relaxed. Each method relaxed both states at those spins, and followed each along the line through the minima, with closed shells kept unpolarised. Lower electronic states were searched for at both minima's structures, and not at the other points. The points take a looser SCF tolerance than the default, which moved a test's energy by under 0.2 meV. Where the carrier leaves its orbital on the defect, the difference of the two curves is extended as a straight line. Levels have Kumagai and Oba's correction (Phys. Rev. B 89, 195205), and count from that method's own band edges. The ions beyond the cell are added, as a second vibration that a point charge displaces, to the relaxation energies, Huang–Rhys factors, light, barriers and cross-sections. Cross-sections follow Alkauskas, Yan and Van de Walle (Phys. Rev. B 90, 075202), on each method's anharmonic curves. All take HSE06's electron–phonon coupling with the bands within 26 meV of the edge, uncorrected for the cell's charge, and a point charge's Sommerfeld factor at HSE06's harmonic mean mass. That analysis is by our own code. There is no spin–orbit coupling, dispersion term, vibrational entropy or narrowing of the gap by vibrations.", "lab_check": {"result": "This kind missed most of the marks that were set before it was compared with measurements. Only its levels passed. The figures are HSE06's, mostly for Si, Ge and GaN, and no gate oxide or silicon nitride was checked.", "levels": "Passed in HSE06 and DD-r²SCAN, and missed in the other two. 55 of 57 were found, and missed by 0.13 eV on average (10% of the gap), and by up to 0.67. DD-r²SCAN's missed by 0.13, HISS's by 0.18 and r²SCAN's by 0.28. Differences within a host missed by 0.14 eV, which is 90% of their mean size, though those over 0.2 eV had the right sign in 93% of pairs. The only three in oxides (Ga₂O₃ and ZnO) were all about 0.4 eV too shallow (34 to 71% of their depth). HSE06's gaps of GaN and AlN are 8% too narrow, and the other hybrids' 5 to 16% too wide. Oxides' gaps may be further off.", "relaxation_energies": "Missed. 20 were too large by 0.17 eV on average (53% of the measured mean), as an offset and not a factor, and the other hybrids' were larger still. In GaN about 0.07 eV of that comes from how the measured ones are defined. Changes within a host were good to 28%, and those over 0.1 eV had the right sign in 96% of pairs. Ten phonon energies were 37% too low, largely as they leave out the ions beyond the cell.", "light": "Missed. All 16 energies were too low, by 0.45 eV on average (17%; DD-r²SCAN's missed by 12% and HISS's by 11%) and by up to 1.3 in ZnO, though changes over 0.2 eV within a host all had the right sign. Ten widths in GaN were within 11% on average, but their order was unreliable.", "cross_sections": "Missed badly. 30 of 44 got a value. The 16 that release under three times their relaxation energy were off by a median factor of 10, and by up to 10⁵. The other 14 were off by a median factor of about 6,000, and by up to 10¹⁰ or more, nearly all too low, as were all 7 at attractive centres.", "barriers": "Missed. The cross-sections' own had a value for only 11, which missed by 0.02 eV on average, or as much as their size. Of the 16 classical barriers on the curves, 8 were under 0.1 eV, and the rest were 0.12 to 2.3 eV. So a high barrier or a small cross-section here doesn't show that the real capture is slow."}, "known_error": "A random sample, of 69 levels of 25 defects, was repeated in HSE06 in a cell about twice as large, at one k-point. In gaps over 2 eV the levels moved by 0.3% of the gap on average, the relaxation energies by 1.5% of their mean and the barriers by 5% of theirs. In narrower gaps those were 1.3%, 7% and 27%, the last mostly in a few cases. Cross-sections typically moved under twofold, but at worst by over 10⁵ (in Ge). By the later, fuller set of those repeats, about one in nine distances between the minima, and one in seven Huang–Rhys factors, moved by 10% or more. Searching 26 crossings in all coordinates changed their barriers by about 20% of their mean, and lowered 5 by over 0.1 eV. In a small cell, VASP's HSE06 repeated 172 sums of the two relaxation energies to 0.3% of their mean in the wider gaps, and to 0.5% in the narrower. In one more it ended in another electronic state, and was 55% higher. A barrier that rests on an extended curve is rough. Searching 61 defects again, with three times the random moves, found a lower state at 7 of their 183 stable charges (4%).", "definitions": "Q is the mass-weighted distance along the straight line from the higher charge's minimum (x = 0) to the lower's (x = 1). A charge's relaxation energy is its energy at the other's structure above its own minimum. Its phonon energy is from the cell's curvature along Q about that minimum, and its Huang–Rhys factor counts the phonons in its relaxation. A barrier on the curves is the least classical energy at which the two states meet, with the carrier at its band's edge. Tunnelling or a crossing off the line can make a real activation energy far lower, and a repulsive centre's field adds to it. Marcus's is (released − λ)²/4λ, for the mean relaxation energy λ, where the two are within twofold. A capture is inverted if it releases more than the final charge's relaxation energy. Light's energies are vertical ones, between the level and that band's edge. They're given where they lie in the gap and both charges keep the carrier on the defect, and don't show that it glows. A width is at half height, for a Gaussian. It takes one vibration along the line for all those in the cell, and so is narrower than they would give wherever soft and stiff ones both take part. A cross-section is for direct capture by many phonons alone, into one final structure, and is the coefficient over √(3kT/m), with the density-of-states mass. It leaves out capture through excited or hydrogen-like states, other vibrations, Auger capture and light, so a real one can be far larger. The carrier is taken to be in its band, though many oxides trap holes by themselves. A host's atom between the sites, with an empty site beside it, has sometimes just swung aside by about 1 Å, with its bonds whole. A small v is a vacancy.", "notes_with_values_in_HSE06_unless_they_name_another_method": ["Some of these results are doubtful; see the notes after them."], "band_gap_eV": {"HSE06": 5.59, "DD-r²SCAN": 6.65, "HISS": 6.62, "r²SCAN": 4.91}, "level_above_valence_band_eV": {"HSE06": 4.86, "DD-r²SCAN": 5.41, "HISS": 5.53, "r²SCAN": 4.2}, "distance_between_the_minima_u½Å": {"HSE06": 2.14, "DD-r²SCAN": 2.19, "HISS": 2.17, "r²SCAN": 2.13}, "longest_move_of_an_atom_Å": {"HSE06": 0.25, "DD-r²SCAN": 0.27, "HISS": 0.27, "r²SCAN": 0.27}, "part_of_each_relaxation_energy_from_ions_beyond_the_cell_eV": 0.2, "states": [{"charge": 1, "net_spin_μB": 0, "structure_in_HSE06": "One Ge lies on a 4-fold site of Al, with 4 N at 1.86 to 1.90 Å. One B lies on a 4-fold site of Al, with 4 N at 1.63 to 1.78 Å. Those two atoms are 3.09 Å apart.", "relaxation_energy_eV": {"HSE06": 1.54, "DD-r²SCAN": 1.67, "HISS": 1.72, "r²SCAN": 1.52}, "phonon_energy_meV": {"HSE06": 52, "DD-r²SCAN": 53, "HISS": 54, "r²SCAN": 52}, "Huang_Rhys_factor": {"HSE06": 28.0, "DD-r²SCAN": 30.0, "HISS": 30.0, "r²SCAN": 27.0}}, {"charge": 0, "net_spin_μB": 1, "structure_in_HSE06": "One Ge lies on a 4-fold site of Al, with 4 N at 1.95 to 2.08 Å. One B lies on a 4-fold site of Al, with 4 N at 1.58 to 1.69 Å. Those two atoms are 3.14 Å apart.", "relaxation_is_a_rough_one_from_an_extended_curve_in": "HSE06, DD-r²SCAN, HISS and r²SCAN", "relaxation_energy_eV": {"HSE06": 1.22, "DD-r²SCAN": 1.47, "HISS": 1.5, "r²SCAN": 1.22}, "phonon_energy_meV": {"HSE06": 50, "DD-r²SCAN": 53, "HISS": 54, "r²SCAN": 50}, "Huang_Rhys_factor": {"HSE06": 22.0, "DD-r²SCAN": 26.0, "HISS": 26.0, "r²SCAN": 22.0}}], "electron_capture": {"reaction": "B_Al–Ge_Al(+1) + e⁻ → B_Al–Ge_Al(0)", "centre": "attractive", "energy_released_eV": {"HSE06": 0.73, "DD-r²SCAN": 1.24, "HISS": 1.09, "r²SCAN": 0.71}, "barrier_rests_on_an_extended_curve_in": "HSE06, DD-r²SCAN, HISS and r²SCAN", "barrier_on_the_curves_eV": {"HSE06": 0.07, "DD-r²SCAN": 0.01, "HISS": 0.04, "r²SCAN": 0.08}, "Marcus's_barrier_eV": {"HSE06": 0.08, "DD-r²SCAN": 0.02, "HISS": 0.04, "r²SCAN": 0.08}, "absorbed_light_that_frees_the_carrier_eV": {"HSE06": 2.28, "DD-r²SCAN": 2.91, "HISS": 2.81, "r²SCAN": 2.23}, "doubts_on_the_cross_section": "A value over 1.4e-13 cm² passes what s-wave scattering allows at 300 K, so it only shows that the capture is very fast.", "direct_multiphonon_cross_section_at_300_K_cm²": {"HSE06": 3.2e-13, "DD-r²SCAN": 1.8e-12, "HISS": 7.9e-13, "r²SCAN": 2.6e-13}, "its_range_among_the_hybrids_in_decades": 0.8, "in_HSE06": {"coupling_eV_per_u½Å": 0.22, "coupling_taken_at": "B_Al–Ge_Al(0)", "Sommerfeld_factor_at_300_K": 11.0, "coefficient_at_300_K_cm³_per_s": 6.7e-06, "cross_section_cm²": {"150 K": 4.6e-13, "450 K": 2.8e-13}, "its_activation_energy_near_300_K_eV": -0.01}}, "hole_capture": {"reaction": "B_Al–Ge_Al(0) + h⁺ → B_Al–Ge_Al(+1)", "centre": "neutral", "energy_released_eV": {"HSE06": 4.86, "DD-r²SCAN": 5.41, "HISS": 5.53, "r²SCAN": 4.2}, "barrier_on_the_curves_eV": {"HSE06": "over 2.5", "DD-r²SCAN": "over 2.5", "HISS": "over 2.5"}, "Marcus's_barrier_eV": {"HSE06": 2.19, "DD-r²SCAN": 2.35, "HISS": 2.38, "r²SCAN": 1.46}, "emitted_light_eV": {"HSE06": 3.32, "DD-r²SCAN": 3.74, "HISS": 3.81, "r²SCAN": 2.68}, "its_width_at_0_K_eV": {"HSE06": 0.68, "DD-r²SCAN": 0.7, "HISS": 0.72, "r²SCAN": 0.67}, "doubts_on_the_cross_section": "In HSE06 the capture releases over three times its relaxation energy, where one vibration gives far too little, and other routes usually take over.", "direct_multiphonon_cross_section_at_300_K_cm²": {"HSE06": "under 1e-24", "DD-r²SCAN": "under 1e-24", "HISS": "under 1e-24", "r²SCAN": "under 1e-24"}, "in_HSE06": {"coupling_eV_per_u½Å": 0.0081, "coupling_taken_at": "B_Al–Ge_Al(0)", "Sommerfeld_factor_at_300_K": 1.0}}, "agreement_between_methods": {"the_level_lies": {"in the gap's upper half": "HSE06, DD-r²SCAN, HISS and r²SCAN"}, "the_lower_barrier_on_the_curves_is": {"the electron's": "HSE06, DD-r²SCAN, HISS and r²SCAN"}, "the_electron's_capture_is": {"not inverted": "HSE06, DD-r²SCAN, HISS and r²SCAN"}, "the_hole's_capture_is": {"inverted": "HSE06, DD-r²SCAN, HISS and r²SCAN"}, "range_of_λ_among_the_hybrids_as_percent_of_its_mean": 15}, "atoms_in_HSE06": {"orbital_that_takes_the_carrier": "By Löwdin's projections at x = 0.5 and one k-point, which can make like atoms differ, it has 29% on Ge1 (mostly s), 16% on N4 (mostly p), 14% on N7 (mostly p) and 5% on N6 (mostly p), and 4% on the half of the atoms that is furthest from the defect.", "bonds_and_near_distances_that_change_most_Å_from_+1_to_0": ["N4–B1 1.776 → 1.580", "N4–Ge1 1.899 → 2.080", "N7–Ge1 1.887 → 2.026", "N7–Al1 1.949 → 1.849", "N5–Ge1 1.863 → 1.948", "Ge1–N6 1.876 → 1.946"], "columns": "atom | place at x = 0, in Å from the defect's middle | move to x = 1, in Å | moments at x = 0 and 1, in μB | Bader charges likewise", "nearest_atoms": ["Ge1 | 1.54 -0.01 -0.03 | 0.01 -0.16 0.01 | 0.00 0.27 | 2.10 1.53", "B1 | -1.54 0.01 0.03 | -0.03 -0.03 -0.04 | 0.00 0.02 | 2.17 2.18", "N1 | -1.50 -0.02 1.66 | -0.02 0.00 0.01 | 0.00 0.00 | -2.40 -2.39", "N2 | -1.51 1.55 -0.54 | -0.03 0.02 -0.01 | 0.00 0.00 | -2.39 -2.39", "N3 | -2.86 -0.81 -0.54 | -0.07 0.00 -0.01 | 0.00 0.02 | -2.39 -2.39", "N4 | -0.09 -0.82 -0.56 | -0.25 0.01 -0.04 | 0.00 0.20 | -2.08 -2.16", "N5 | 1.60 1.75 -0.62 | 0.00 -0.06 0.03 | 0.00 0.00 | -2.21 -2.24", "N6 | 1.60 -0.02 1.85 | 0.01 0.02 0.07 | 0.00 0.06 | -2.22 -2.24", "N7 | 3.10 -0.90 -0.61 | 0.22 -0.02 -0.05 | 0.00 0.16 | -2.21 -2.24", "Al1 | 4.73 -0.01 -0.03 | 0.06 0.01 0.00 | 0.00 0.02 | 2.48 2.48"]}, "curves_in_HSE06": {"columns": "x | Q in u½Å | the cell's energy in eV above its own minimum, of B_Al–Ge_Al(+1) | of B_Al–Ge_Al(0). Brackets mark a point that the curve leaves out, as one charge's electrons are changing their state there or before it, and a dash one that wasn't obtained.", "points": ["-1.29 | -2.77 | 2.603 | –", "-0.96 | -2.05 | 1.405 | (2.451)", "-0.63 | -1.36 | 0.607 | (1.661)", "-0.31 | -0.67 | 0.147 | (1.180)", "0.00 | 0.00 | 0.000 | (0.894)", "0.25 | 0.53 | 0.089 | 0.620", "0.50 | 1.07 | 0.350 | 0.310", "0.75 | 1.60 | 0.771 | 0.083", "1.00 | 2.14 | 1.343 | 0.000", "1.33 | 2.84 | 2.308 | 0.153", "1.65 | 3.53 | 3.458 | 0.605", "1.99 | 4.25 | 4.868 | 1.401", "2.34 | 5.00 | 6.578 | 2.601"]}, "host_crystal": {"primitive_cell_Å": ["3.1071 0.0000 0.0000", "-1.5536 2.6908 0.0000", "0.0000 0.0000 4.9789"], "supercell_matrix": [[-4, 0, 0], [1, -2, 2], [2, 5, 0]], "nearest_image_Å": 12.4, "means_over_directions_in_r²SCAN": {"optical_permittivity": 4.24, "static_permittivity": 8.23, "mean_longitudinal_optical_phonon_meV": 113}, "masses_of_one_band_and_valley_in_HSE06": {"electron": {"density_of_states": 0.3, "harmonic_mean": 0.3}, "hole": {"density_of_states": 1.6, "harmonic_mean": 0.64}}}, "notes_on_the_results": {"notes_with_values_in_HSE06_unless_they_name_another_method": ["This B_Al–Ge_Al(+1) lies 0.03 eV above the lowest that was found at that charge. The level between the two charges' lowest states is at 4.89 eV from the valence band's edge.", "B_Al–Ge_Al(0) is never the lowest charge (a negative U), by at least 0.43 eV: +1 and -1 are equal at 4.46 eV from the valence band's edge."]}, "run_times": ["HSE06 relaxation and search for lower electronic states in our DFT code, 3 runs (160 atoms): 15 to 19 s each on one H100.", "HSE06 in our DFT code: both charges' relaxations, the points of both curves, and the searches for lower electronic states (160 atoms): 120 s on one H100.", "HSE06 relaxation of the perfect supercell, and band edges in the primitive cell, in our DFT code (160 atoms): 16 s on one H200.", "HSE06 electron–phonon couplings with the band edges in our DFT code (160 atoms): 101 s on one H100.", "DD-r²SCAN in our DFT code: both charges' relaxations, the points of both curves, and the searches for lower electronic states (160 atoms): 134 s on one H100.", "DD-r²SCAN relaxation of the perfect supercell, and band edges in the primitive cell, in our DFT code (160 atoms): 17 s on one H200.", "HISS in our DFT code: both charges' relaxations, the points of both curves, and the searches for lower electronic states (160 atoms): 187 s on one H100.", "HISS relaxation of the perfect supercell, and band edges in the primitive cell, in our DFT code (160 atoms): 34 s on one H200.", "r²SCAN in our DFT code: both charges' relaxations, the points of both curves, and the searches for lower electronic states (160 atoms): 465 s on 32 vCPUs (Intel Xeon 6975P-C).", "r²SCAN relaxation of the perfect supercell, and band edges in the primitive cell, in our DFT code (160 atoms): 12 s on one H200."]}